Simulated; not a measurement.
{"formula": "Zn2OSe", "space_group": "I-42d", "property": "dielectric response", "method": {"name": "r²SCAN perturbation theory, at 0 K", "program": "dft", "known_error": "In our tests against measurements, in r²SCAN, electronic permittivities of main-group and closed-shell compounds were typically 4% too high (65 crystals), and static ones under 20 were 4% off (85, mostly measured at room temperature)."}, "notes": ["In our tests on crystals that have gaps under 1.5 eV and no Pb or Bi, the electronic permittivity was up to 40% off.", "The indices and the reflectance, at normal incidence, hold well below the gap and above the vibrations, and the polarisability is by Clausius and Mossotti's relation. A single permittivity is a mean over directions, and the single index and the reflectance follow from the mean electronic permittivity. The principal indices are listed lowest first, and the birefringence is their spread.", "Tensors have x along a and y in the plane of a and b, and a Born tensor is that of the atom at its site's listed position, with a row for each direction of the field.", "The listed frequencies are harmonic, at Γ and transverse, with each degenerate set given once. Stability away from Γ wasn't calculated.", "The static permittivity is for a cell that keeps its shape, so it leaves out any part from a piezoelectric strain.", "The remaining notes are on the crystal's structure and ground state.", "The gap of an oxide of Zn, Cd, In or tetravalent Sn in r²SCAN is often half the real one."], "caution": "Some of these results are doubtful; see the notes after them.", "values": {"static_permittivity": 11.1, "electronic_permittivity": 6.06, "ionic_permittivity": 5.07, "refractive_index": 2.46, "principal_refractive_indices": [2.445, 2.445, 2.495], "birefringence": 0.049, "reflectance_below_the_gap": 0.178, "electronic_polarisability_Å3_per_formula_unit": 9.84, "static_permittivity_tensor": [[11.3, 0, 0], [0, 11.3, 0], [0, 0, 10.8]], "electronic_permittivity_tensor": [[5.98, 0, 0], [0, 5.98, 0], [0, 0, 6.22]], "born_charges_e": [{"site": "Zn", "mean": 2.23, "tensor": [[2.38, 0, 0], [0, 2.14, -0.03], [0, -0.11, 2.16]]}, {"site": "O", "mean": -2.72, "tensor": [[-2.69, -0.25, 0], [0.25, -2.69, 0], [0, 0, -2.77]]}, {"site": "Se", "mean": -1.74, "tensor": [[-1.84, 0.09, 0], [-0.09, -1.84, 0], [0, 0, -1.55]]}], "infrared_active_frequencies_cm-1": [86, 130, 130, 204, 205, 223, 404, 423, 433], "permittivity_that_each_adds": [0.0, 0.0, 0.01, 0.81, 2.07, 0.0, 1.34, 0.72, 0.12], "other_optical_frequencies_cm-1": [120, 190, 192, 226, 255, 457], "highest_polar_longitudinal_frequency_cm-1": 497}, "structure": {"cell": {"a": 5.092, "c": 10.129}, "sites": [["Zn", "8d", 0.176, 0.25, 0.125], ["O", "4a", 0, 0, 0], ["Se", "4b", 0, 0, 0.5]], "relaxed_in": "r²SCAN", "starting_structure": "a calculated one from the Alexandria database"}, "ground_state": {"method": "r²SCAN", "program": "dft", "energy_above_hull_meV_per_atom": 102, "magnetic_order": "none"}, "notes_on_the_results": {"notes": ["The k-mesh may be coarse for the vibrations. It wasn't refined further, since a small error in their forces would change the static permittivity by under 4%.", "The least direct gap is only 1.15 eV in r²SCAN, whose gaps are usually too narrow, so the electronic permittivity and the figures that grow with it may be too large. In our tests r²SCAN's ε∞ was 7% above measurement in GaAs, but 29% in Cu₂O, whose band edge has d states.", "Of the 5.07 that the ions add to the mean permittivity, 2.07 comes from the vibration at 205 cm⁻¹ (kinetic energy 56% Se and 43% Zn), 1.34 from that at 404 cm⁻¹ (93% O) and 0.81 from that at 204 cm⁻¹ (57% Zn and 42% Se). The polar vibrations' mean frequency, weighted by what each adds and taken over inverse squares, is 249 cm⁻¹.", "The lowest optical vibration's kinetic energy is 72% Zn and 27% Se, and the highest one's 99% O."]}, "run_times": {"this_property": ["r²SCAN DFPT Γ-point phonons, permittivity and Born charges with their ground state (8 atoms, 200 k-points, 10×10×10 k-mesh for the density and further k-points of its own for the field's response): 52 s on 16 vCPUs (AMD EPYC)."]}}